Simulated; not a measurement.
{"formula": "(NH4)2Cd3(SO4)3(OH)2·2H2O", "space_group": "Cmc2_1", "property": "band gap", "method": {"name": "HSE06, without phonons or spin–orbit coupling, but for the values that name the coupling", "program": "dft", "known_error": "In our tests on crystals other than halides to which it gave 4 to 6 eV, HSE06 missed 14 measured band gaps by 0.4 eV on average, nearly always too narrow, and 28 edges of absorption by as much, either way."}, "notes": ["Coordinates of k are in the reciprocal axes of the conventional cell."], "values": {"band_gap_eV": 5.43, "gap_type": "direct", "valence_top_at": "Γ", "conduction_bottom_at": "Γ", "least_direct_gap_eV": 5.43, "band_gap_with_spin_orbit_eV": 5.43}, "structure": {"cell": {"a": 18.708, "b": 7.858, "c": 9.939}, "sites": [["N", "8b", 0.1977, 0.0368, 0.0019], ["H", "4a", 0, 0.1804, 0.482], ["H", "4a", 0, 0.4725, 0.2309], ["H", "8b", 0.0942, 0.1707, 0.28], ["H", "8b", 0.1583, 0.0345, 0.4567], ["H", "8b", 0.1732, 0.2429, 0.2837], ["H", "8b", 0.1811, 0.1591, 1.0172], ["H", "8b", 0.2142, 0.0195, 0.5899], ["H", "8b", 0.2407, 0.0341, 0.9376], ["Cd", "4a", 0, 0.1889, 0.744], ["Cd", "8b", 0.089, 0.4535, 0.4508], ["S", "4a", 0, 0.1919, 0.0744], ["S", "8b", 0.1779, 0.2932, 0.7365], ["O", "4a", 0, 0.0684, 0.9619], ["O", "4a", 0, 0.0999, 0.2061], ["O", "4a", 0, 0.2866, 0.532], ["O", "4a", 0, 0.46, 0.8122], ["O", "8b", 0.065, 0.2988, 0.0704], ["O", "8b", 0.1222, 0.1594, 0.7446], ["O", "8b", 0.131, 0.2153, 0.3397], ["O", "8b", 0.1625, 0.4147, 0.6274], ["O", "8b", 0.1819, 0.3868, 0.8673], ["O", "8b", 0.2473, 0.2081, 0.7117]], "relaxed_in": "r²SCAN+rVV10", "starting_structure": "a calculated one from the Materials Project"}, "ground_state": {"method": "r²SCAN+rVV10", "program": "dft", "energy_above_hull_meV_per_atom": 1, "band_gap_eV": 4.16, "magnetic_order": "none"}, "notes_on_the_results": {"notes": ["The valence bands are as high at the zone-boundary point k = (0.5, 0.5, 0), to within 0.01 eV.", "Spin–orbit coupling doesn't change the gap in r²SCAN on this structure, and so is taken not to change HSE06's."]}, "run_times": {"this_property": ["HSE06 single point with band energies (76 atoms, 6 k-points, bands at 6 k-points): 79 s on 16 vCPUs (AMD EPYC).", "r²SCAN single point, 2 runs (76 atoms): 18 s (3×3×3 k-mesh) and 27 s (48 k-points) on 16 vCPUs (AMD EPYC).", "r²SCAN single point with band energies, 3 runs (76 atoms, 3×3×3 k-mesh): from 20 s (bands at 8 k-points) to 39 s (bands at 34 k-points) on 16 vCPUs (AMD EPYC), summing to 86 s.", "r²SCAN+SOC single point with band energies (76 atoms, 3×3×3 k-mesh, with a search for the band edges over many further k-points): 5.0 min on 16 vCPUs (AMD EPYC).", "Together these used 2.3 vCPU-hours.", "Of these, the runs added for a study of the band edges with spin–orbit coupling (methods run: r²SCAN, r²SCAN+SOC) used 1.9 vCPU-hours.", "A calculation may also rest on runs that weren't added for it."]}}